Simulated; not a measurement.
{"title": "A matched pair for the selective deposition of Mo: MoCl₅, with SiMe₂Cl₂ as the inhibitor, on W(110) and on SiO₂", "precursor": "MoCl₅ [molybdenum pentachloride]", "inhibitor": "SiMe₂Cl₂ [dichlorodimethylsilane]", "co-reactant": "H₂ [hydrogen]", "series": ["Selective deposition: MoCl₅ [molybdenum pentachloride], after each inhibitor, on two surfaces. The first is bare W(110), and the second is amorphous SiO₂ with 4.1 OH per nm²"], "method": "Plane-wave PAW DFT, on periodic slabs. Learned potentials quenched any glass and proposed the poses and paths, and r²SCAN+rVV10 refined the lowest, so it gives the structures, bond lengths and charges. The other functionals' energies are single points on those structures, with hybrids only where the slab has a gap. A lower pose or path may exist, and only a few sorts of first reaction were searched. On a layer those were up to three sorts at what is left of the surface, and one attack on the inhibitor.", "known_errors": "Such calculations failed our test of whether they predict a measured selectivity. A kinetic rule, which we fixed beforehand, turned their energies into a call of growth on one surface, on the other, or with no selectivity. It was right for 22 of 50 published cases (44%), where always saying “no selectivity” is right for 25. Of the 25 selective cases it got 6 and had 3 backwards, and it called 9 of the other 25 selective. Where all the functionals agreed it was right for 19 of 38. On 24 further cases it got 11, as does that same guess. This tests the slabs, the energies and that rule together, and says nothing of any one energy's accuracy. The simpler comparisons of rates that are given here weren't tested themselves, and neither they nor the methods' agreement should be read as a forecast of whether or where a film grows. Each surface is one small, ideal patch, which is taken to stay as it is. A rate is that of the most reactive site that was found, however scarce, so a face with few such sites can seem as reactive as one with many. Steps, grain boundaries, dirt, later reactions, the precursor's decomposition in the gas and the growth of nuclei are left out, so a ratio of first steps' rates isn't a film's selectivity. This method's transition states missed our check against measurements: r²SCAN+rVV10 put 18 of 19, mostly of small molecules on silicon and metals, lower against the gas than experiments do, and was off by 0.38 eV on average (76% of their mean size, or 3.7 decades in a rate at 250 °C), and rev-vdW-DF2 by 0.30 eV (59%). A second check judged r²SCAN+rVV10's mean errors by pass marks that we fixed beforehand. Its measurements are mostly of small molecules, and its desorptions mostly of weakly bound ones, near 200 K. The 55 free-energy barriers to desorption from metals were 22% off, mostly too high, which passes, but is no better than guessing one value for all (rev-vdW-DF2 was 30% off, mostly too low, and misses). Without Au and Ag r²SCAN+rVV10's error is 32%, which would miss. The 31 on bare oxides and graphite were 18% off, which passes (rev-vdW-DF2 was 29% off, and misses). The 20 prefactors of desorption were 1.5 decades off, mostly too high, which only just passes, but is no better than guessing one value for all. The 16 free-energy barriers to a first reaction on metals were 26% off, mostly too low, which misses (rev-vdW-DF2 was 26% off, mostly too low, and misses). The 14 free-energy barriers to a layer's decomposition on metals were 51% off, mostly too high, which misses, and is no better than guessing one value for all (rev-vdW-DF2 was 50% off, and misses). The worst was four times too high, in a perfect layer that left its fragments no free site, and 3 more layers gave no value. The 10 chances that a precursor reacts at a collision were 4.2 decades off, too high in 8, which misses, and is no better than guessing one value for all (rev-vdW-DF2 was 4.0 decades off, too high in 8, and misses). About half of those references are our estimates from the dose that saturates a face, whereas the calculation is for its best site. The 12 chances that H₂ or CH₄ reacts at a collision with a metal were 1.6 decades off, too high in 12, which passes (rev-vdW-DF2 was 1.0 decades off, too high in 10, and passes). The 43 full layers' densities were 27% off, which misses. On metals the outcome was right for 42 of 43 molecules that react on heating, and 18 of 27 that leave whole, which misses. Another 5 of its slowest cases hadn't ended. No rate was checked for a precursor of Mo, Ru or Hf, on a native oxide, or for any precursor on a layer. The SiO₂ slab isn't in its lowest form. The values here count from the slab as it was prepared, unless they say otherwise.", "definitions": "Energies are electronic ones, in eV, with no zero-point term. A binding energy, a top and a reaction energy count from the surface and the molecule apart, and are negative where they lie lower. A reaction's top is its highest saddle, or what stands in for one, and its products may lie higher still. Its barrier is that top above the whole molecule's bound state, as it's given. No barrier was searched between that state and the gas or a path's start, so the desorption barrier is taken as the binding's size. A reaction's values are those of the site where its path was followed, and its product may lie lower at another. A table of the fastest reaction's rates takes each method's own fastest at each temperature. But on a layer each reaction's way in from the gas was followed too, and gives the top where it's the harder step. A layer's loss counts from the intact layer, with any co-reactant apart. It's that of one of the better-held molecules, so a weaker one may go sooner, and the last ones later. A method that has no value for it is given r²SCAN+rVV10's in the fates. Those and the uptakes are a freshly dosed layer's, before any co-reactant. A star marks what is bound to the surface, and ·H a molecule or ligand that has taken up a hydrogen.", "rates": {"about": "Rates are by transition-state theory, from each named method's energies on r²SCAN+rVV10's structures, with a value for each temperature. The spread is the range of the methods' logarithms. rev-vdW-DF2 and optB88-vdW are close kin, so their agreement shows little. Gases are ideal, with their translation, rigid rotation, symmetry number and spin. Calculated vibrations are r²SCAN+rVV10's harmonic ones, of the whole molecule and of the surface's light atoms that it engages. A small imaginary one counts as real, and any under 50 cm⁻¹ is raised to that. Vibrations from the clean face are r²SCAN+rVV10's harmonic ones for the same sort of state without the inhibitor, so they leave out any entropy that crowding takes. Estimated vibrations come from a rule of ours, which turns a gas's rigid motions into soft vibrations and is fitted to calculated ones, so their prefactors are only typical ones. On 919 calculated states, most of them outside that fit, it misses the free energy's thermal part by 12% on average (about 13-fold in a rate at 280 °C), and by far more with bulky ligands, so it's shifted to match a like calculated state where there is one. Every site is taken to cover 0.2 nm², to match the calculated one, to ignore its neighbours and to trap each molecule that strikes it while it's empty. Desorption follows from that by detailed balance. “At once” marks a constant over kT/h, about 10¹³ s⁻¹, where this theory fails and no spread is given. A reaction's rate is how fast an unreacted site is converted for good, if that were its only reaction. A product can fall back until its by-product leaves, or until a further step uses it up, which is assumed to take a second. Only the time that a site spends unreacted is counted, so a rate can exceed that step's. A layer's group that leaves as a molecule counts as lost only once it's in the gas. The rate includes the wait for a molecule, so it can't exceed the collisions, and methods that all reach that limit may still differ on the barrier. Tunnelling, other conformers and a weakly bound molecule's free gliding are left out, so the spread isn't the whole error. These are single steps on an ideal face, and not rates of growth.", "celsius": [250, 400, 550], "pressures_Pa": {"precursor": 10, "inhibitor": 100, "co-reactant": 100}}, "surfaces": {"W(110)": {"is": "bare W(110)", "work_function_eV": {"r²SCAN+rVV10": 4.99}}, "SiO₂": {"is": "amorphous SiO₂ with 4.1 OH per nm²", "note": "This is one patch of 1.5 nm² of one glass, whose sites differ from each other and from other patches'. It has strained small rings, and hollows about 5 Å deep.", "slab's_band_edges_from_the_vacuum_eV": {"r²SCAN+rVV10": {"highest_filled": -8.15, "lowest_empty": -1.93}, "HSE06-D3(BJ)": {"highest_filled": -9.09, "lowest_empty": -1.75}}}}, "precursor_on_the_clean_surfaces": {"W(110)": {"cell": "1.13 nm², 64 atoms before the gas, 3×3 k-points and 510 eV", "doubts": ["Some of these results are doubtful; see the notes after them."], "whole_molecule": {"held_by": "4 bonds between its Mo and the face's W and 6 bonds between its Cl and the face's W", "shortest_distances_Å": {"its Mo to the face's W": 2.74, "its Cl to the face's W": 2.42}, "its_most_stretched_bond": "Mo–Cl, by 18%", "bader_charge_of_the_bound_molecule_e": -1.73, "binding_energy_eV": {"r²SCAN+rVV10": -6.79, "rev-vdW-DF2": -6.19, "optB88-vdW": -6.05, "spread": "0.74 eV (11%)"}, "vibrations": "calculated", "desorption": {"log10_prefactor_per_second_at_400_C": 18.0, "log10_rate_constant_per_second": {"r²SCAN+rVV10": [-46.1, -31.8, -22.7], "rev-vdW-DF2": [-40.3, -27.3, -19.1], "optB88-vdW": [-39.0, -26.3, -18.2], "spread": [7.1, 5.5, 4.5]}}}, "fastest_reaction_by_r²SCAN+rVV10_at_400_C": {"equation": "MoCl₅ → MoCl₄* + Cl*", "doubts": ["Some of these results are doubtful; see the notes after them."], "sort": "scission of its Mo–Cl bond", "lengths_at_its_top_Å": {"Mo–Cl, parting": 2.69}, "bader_charge_of_the_gas's_atoms_at_its_end_e": -1.92, "barrier_eV": {"r²SCAN+rVV10": 0.03, "rev-vdW-DF2": 0.05, "optB88-vdW": 0.05, "spread": "0.02 eV"}, "top_eV": {"r²SCAN+rVV10": -6.76, "rev-vdW-DF2": -6.14, "optB88-vdW": -5.99, "spread": "0.77 eV (11%)"}, "vibrations": "calculated", "log10_prefactor_per_second_at_400_C": 12.5, "notes_on_the_results": {"doubts": ["By r²SCAN+rVV10 at 400 °C its product mostly falls back, so its rate rests on the assumed further step, and would be higher if that is quicker, as when its parts move apart on the metal or one of them desorbs."]}}, "notes_on_the_results": {"doubts": ["The search for poses also met a reacted state (MoCl₅ → MoCl₃* + Cl* + Cl*) at about -7.4 eV in r²SCAN+rVV10, below the bound molecule and every product on the surface that is given. No path to it is given, so the molecule may be held more firmly than these values and rates suggest."]}}, "SiO₂": {"cell": "1.45 nm², 101 atoms before the gas, 1×1 k-points and 540 eV", "whole_molecule": {"held_by": "1 bond between its Mo and the face's O and 1 hydrogen bond between its Cl and the face's H", "shortest_distances_Å": {"its Mo to the face's O": 2.28, "its Cl to the face's H": 2.11}, "bader_charge_of_the_bound_molecule_e": -0.04, "binding_energy_eV": {"r²SCAN+rVV10": -1.08, "rev-vdW-DF2": -0.9, "optB88-vdW": -1.18, "HSE06-D3(BJ)": -1.15, "spread": "0.28 eV (26%)"}, "vibrations": "calculated", "desorption": {"log10_prefactor_per_second_at_400_C": 17.6, "log10_rate_constant_per_second": {"r²SCAN+rVV10": [8.3, 10.4, 11.7], "rev-vdW-DF2": [10.0, 11.7, 12.8], "optB88-vdW": [7.4, 9.7, 11.1], "HSE06-D3(BJ)": [7.6, 9.9, 11.3], "spread": [2.6, 2.0, 1.7]}}}, "fastest_reaction_by_r²SCAN+rVV10_at_400_C": {"equation": "O–H* + MoCl₅ → O–MoCl₄* + HCl", "doubts": ["Some of these results are doubtful; see the notes after them."], "sort": "exchange of its Cl with the face's O–H", "lengths_at_its_top_Å": {"O–H, parting": 1.83, "H–Cl, forming": 1.31, "Mo–O, forming": 1.96}, "barrier_eV": {"r²SCAN+rVV10": 0.66, "rev-vdW-DF2": 0.6, "optB88-vdW": 0.56, "HSE06-D3(BJ)": 0.64, "spread": "0.10 eV (15%)"}, "top_eV": {"r²SCAN+rVV10": -0.41, "rev-vdW-DF2": -0.31, "optB88-vdW": -0.62, "HSE06-D3(BJ)": -0.51, "spread": "0.31 eV (76%)"}, "reaction_energy_with_the_by_product_in_the_gas_eV": {"r²SCAN+rVV10": -0.2, "rev-vdW-DF2": -0.15, "optB88-vdW": -0.4, "HSE06-D3(BJ)": -0.35, "spread": "0.25 eV (125%)"}, "the_same_with_the_product_settled_to_a_lower_form_which_the_rates_do_not_use_eV": {"r²SCAN+rVV10": -0.67, "rev-vdW-DF2": -0.5, "optB88-vdW": -0.65, "HSE06-D3(BJ)": -0.72, "spread": "0.22 eV (33%)"}, "desorption_barrier_of_the_by_product_eV": {"r²SCAN+rVV10": 0.34, "rev-vdW-DF2": 0.31, "optB88-vdW": 0.4, "HSE06-D3(BJ)": 0.37, "spread": "0.09 eV (26%)"}, "vibrations": "calculated", "log10_prefactor_per_second_at_400_C": 13.3, "notes_on_the_results": {"doubts": ["Another proposed path, which might be lower, came to nothing in DFT."]}}, "other_reactions": [{"equation": "MoCl₅ → MoCl₄* + Cl*", "no_result": "DFT followed it, but its top, its product or its rate was unsound, so its values are left out. As calculated it wasn't clearly faster than those that are given, though it might be."}]}}, "inhibitor_on_the_clean_surfaces": {"W(110)": {"cell": "1.13 nm², 64 atoms before the gas, 3×3 k-points and 510 eV", "whole_molecule": {"held_by": "2 bonds between its Cl and the face's W", "shortest_distances_Å": {"its Cl to the face's W": 2.73}, "bader_charge_of_the_bound_molecule_e": -0.06, "binding_energy_eV": {"r²SCAN+rVV10": -0.84, "rev-vdW-DF2": -0.68, "optB88-vdW": -0.72, "spread": "0.16 eV (19%)"}, "vibrations": "calculated", "desorption": {"log10_prefactor_per_second_at_400_C": 16.0, "log10_rate_constant_per_second": {"r²SCAN+rVV10": [9.2, 10.7, 11.7], "rev-vdW-DF2": [10.7, 11.9, 12.6], "optB88-vdW": [10.2, 11.6, 12.4], "spread": [1.2, 0.9]}}}, "fastest_reaction_by_r²SCAN+rVV10_at_400_C": {"equation": "SiMe₂Cl₂ → SiC₂H₆* + Cl* + Cl*, in which further bonds part too", "doubts": ["Some of these results are doubtful; see the notes after them."], "sort": "scission of its Si–Cl bond", "lengths_at_its_top_Å": {"Si–Cl, parting": 2.16}, "barrier_eV": {"r²SCAN+rVV10": 0.39, "rev-vdW-DF2": 0.38, "optB88-vdW": 0.43, "spread": "0.05 eV (13%)"}, "top_eV": {"r²SCAN+rVV10": -0.45, "rev-vdW-DF2": -0.31, "optB88-vdW": -0.3, "spread": "0.15 eV (33%)"}, "reaction_energy_eV": {"r²SCAN+rVV10": -3.67, "rev-vdW-DF2": -3.18, "optB88-vdW": -2.98, "spread": "0.69 eV (19%)"}, "vibrations": "calculated", "log10_prefactor_per_second_at_400_C": 12.1, "notes_on_the_results": {"doubts": ["Bonds other than its own changed too, and the energies include that.", "Its reaction energy is that of a lower form of the product, to which no way was calculated."]}}, "log10_rate_of_the_fastest_reaction_per_site_per_second": {"r²SCAN+rVV10": [4.5, 3.8, 3.3], "rev-vdW-DF2": [3.2, 2.7, 2.5], "optB88-vdW": [3.1, 2.7, 2.4], "spread": [1.4, 1.1, 0.9]}, "other_reactions": [{"equation": "SiMe₂Cl₂ → SiC₂H₆* + Cl* + Cl*", "doubts": ["Some of these results are doubtful; see the notes after them."], "r²SCAN+rVV10": {"reaction_energy_eV": -3.71}, "notes_on_the_results": {"doubts": ["Its reaction energy is that of a lower form of the product, to which no way was calculated."]}}]}, "SiO₂": {"cell": "1.45 nm², 101 atoms before the gas, 1×1 k-points and 540 eV", "whole_molecule": {"held_by": "1 hydrogen bond between its Cl and the face's H", "shortest_distances_Å": {"its Cl to the face's H": 2.38}, "bader_charge_of_the_bound_molecule_e": 0.03, "binding_energy_eV": {"r²SCAN+rVV10": -0.78, "rev-vdW-DF2": -0.75, "optB88-vdW": -0.99, "HSE06-D3(BJ)": -0.93, "ωB97M-V": -0.82, "spread": "0.24 eV (31%)"}, "vibrations": "calculated", "desorption": {"log10_prefactor_per_second_at_400_C": 16.0, "log10_rate_constant_per_second": {"r²SCAN+rVV10": [9.8, 11.2, 12.1], "rev-vdW-DF2": [10.1, 11.5, 12.3], "optB88-vdW": [7.8, 9.7, 10.8], "HSE06-D3(BJ)": [8.4, 10.1, 11.2], "ωB97M-V": [9.4, 10.9, 11.8], "spread": [2.3, 1.8]}}}, "fastest_reaction_by_r²SCAN+rVV10_at_400_C": {"equation": "O–H* + SiMe₂Cl₂ → O–SiMe₂Cl* + HCl", "sort": "exchange of its Cl with the face's O–H", "lengths_at_its_top_Å": {"O–H, parting": 1.0, "Si–Cl, parting": 2.3, "H–Cl, forming": 2.37, "Si–O, forming": 2.0}, "barrier_eV": {"r²SCAN+rVV10": 0.99, "rev-vdW-DF2": 1.04, "optB88-vdW": 1.14, "HSE06-D3(BJ)": 1.15, "ωB97M-V": 1.06, "spread": "0.16 eV (16%)"}, "top_eV": {"r²SCAN+rVV10": 0.21, "rev-vdW-DF2": 0.29, "optB88-vdW": 0.15, "HSE06-D3(BJ)": 0.22, "ωB97M-V": 0.23, "spread": "0.14 eV (67%)"}, "reaction_energy_with_the_by_product_in_the_gas_eV": {"r²SCAN+rVV10": -0.33, "rev-vdW-DF2": -0.32, "optB88-vdW": -0.49, "HSE06-D3(BJ)": -0.42, "ωB97M-V": -0.4, "spread": "0.17 eV (52%)"}, "desorption_barrier_of_the_by_product_eV": {"r²SCAN+rVV10": 0.3, "rev-vdW-DF2": 0.25, "optB88-vdW": 0.31, "HSE06-D3(BJ)": 0.27, "ωB97M-V": 0.26, "spread": "0.06 eV (20%)"}, "vibrations": "calculated", "log10_prefactor_per_second_at_400_C": 11.2}, "log10_rate_of_the_fastest_reaction_per_site_per_second": {"r²SCAN+rVV10": [-2.7, -2.1, -1.7], "rev-vdW-DF2": [-3.5, -2.7, -2.1], "optB88-vdW": [-2.1, -1.6], "HSE06-D3(BJ)": [-2.8, -2.2, -1.7], "ωB97M-V": [-2.9, -2.2, -1.8]}}}, "inhibitor_layers": {"W(110)": {"form": "a layer of SiC₂H₆ and Cl from SiMe₂Cl₂, held by Si–W bonds (SiMe₂Cl₂ → SiC₂H₆* + 2 Cl*)", "doubts": ["Some of these results are doubtful; see the notes after them."], "molecules_in_the_cell": 3, "molecules_per_nm2": 2.0, "height_Å": 4.5, "bonds_to_the_face_of_its_largest_fragment": {"Si–W": {"for_each_molecule": 3.0, "mean_Å": 2.66}, "C–W": {"for_each_molecule": 0.3, "mean_Å": 2.61}}, "share_of_the_face_hidden_from_above": 0.83, "widest_opening_from_above_Å": 2.4, "widest_opening_with_one_missing_Å": 4.2, "energy_of_adding_the_first_eV": {"r²SCAN+rVV10": -3.56, "rev-vdW-DF2": -3.16, "optB88-vdW": -3.0, "spread": "0.56 eV (16%)"}, "loss_by_heat": {"equation": "C₂H₆Si* → CH₃* + CH₃Si*", "doubts": ["Only the scission of one of each molecule's Si–C bonds was searched. Its other bonds may part far sooner.", "Some of these results are doubtful; see the notes after them."], "top_eV": {"r²SCAN+rVV10": 0.43, "rev-vdW-DF2": 0.37, "optB88-vdW": 0.36, "spread": "0.07 eV (16%)"}, "reaction_energy_eV": {"r²SCAN+rVV10": -0.12, "rev-vdW-DF2": -0.08, "optB88-vdW": -0.06, "spread": "0.06 eV (50%)"}, "vibrations": "calculated and estimated", "log10_rate_of_crossing_its_top_per_molecule_per_second": {"r²SCAN+rVV10": [9.1, 10.0, 10.6], "rev-vdW-DF2": [9.7, 10.5, 11.0], "optB88-vdW": [9.7, 10.5, 11.0], "spread": [0.6, 0.5, 0.4]}, "notes_on_the_results": {"doubts": ["By r²SCAN+rVV10 at 400 °C its product mostly falls back, so its rate of crossing is an upper limit on its decomposing by this path.", "In C₂H₆Si* → CH₃* + CH₃Si* nothing was followed to the gas. Its products lie where the path ended, which may be far above their lowest places. So the molecule may decompose nearly as fast as it crosses that top."]}}, "notes_on_the_results": {"doubts": ["The program warned of the cell with 2 molecules (density in vacuum).", "The program warned of the cell with 3 molecules (density in vacuum).", "The program warned of the cell with 4 molecules (density in vacuum).", "The program warned of the layer with a hole (density in vacuum)."]}}, "SiO₂": {"form": "a layer of SiC₂H₆Cl from SiMe₂Cl₂, held by Si–O bonds, in place of some of the face's H (SiMe₂Cl₂ + H* → SiC₂H₆Cl* + HCl)", "molecules_in_the_cell": 4, "molecules_per_nm2": 2.8, "height_Å": 3.1, "bonds_to_the_face": {"Si–O": {"for_each_molecule": 1.0, "mean_Å": 1.64}}, "share_of_the_face_hidden_from_above": 0.78, "widest_opening_from_above_Å": 2.3, "widest_opening_with_one_missing_Å": 5.5, "face's_protons_left_in_the_cell": {"O–H": 2}, "energy_of_adding_the_first_eV": {"r²SCAN+rVV10": -0.58, "rev-vdW-DF2": -0.55, "optB88-vdW": -0.71, "HSE06-D3(BJ)": -0.66, "ωB97M-V": -0.62, "spread": "0.16 eV (28%)"}, "loss_by_heat": {"equation": "C₂H₆ClOSi* + H* → C₂H₇ClOSi", "doubts": ["Some of these results are doubtful; see the notes after them."], "top_eV": {"r²SCAN+rVV10": 1.94, "rev-vdW-DF2": 1.75, "optB88-vdW": 1.81, "HSE06-D3(BJ)": 1.87, "ωB97M-V": 1.95, "spread": "0.20 eV (10%)"}, "reaction_energy_with_the_by_product_in_the_gas_eV": {"r²SCAN+rVV10": 2.51, "rev-vdW-DF2": 2.23, "optB88-vdW": 2.52, "HSE06-D3(BJ)": 2.51, "ωB97M-V": 2.55, "spread": "0.32 eV (13%)"}, "vibrations": "calculated", "log10_rate_per_molecule_per_second": {"r²SCAN+rVV10": [-5.6, 1.0], "rev-vdW-DF2": [-3.8, -0.2, 2.1], "optB88-vdW": [-4.9, -0.6, 1.8], "HSE06-D3(BJ)": [-5.2, -1.1, 1.4], "ωB97M-V": [-5.8, -1.7, 0.9]}, "notes_on_the_results": {"doubts": ["The step C₂H₆ClOSi* + H* → C₂H₇ClOSi uses up a cell's 2 remaining acidic H, so by itself it can take at most 2 of its 4 molecules, and only thins the layer.", "The layer is crowded, in that its weakest molecule gains 0.3 eV less than a lone one in r²SCAN+rVV10. Any one molecule's loss can relieve that, so a fast loss may only thin the layer."]}}, "loss_by_H₂": {"equation": "C₂H₆ClSi* + H₂ → C₂H₇ClSi + H*", "doubts": ["Some of these results are doubtful; see the notes after them."], "top_eV": {"r²SCAN+rVV10": 2.45, "rev-vdW-DF2": 2.42, "optB88-vdW": 2.49, "HSE06-D3(BJ)": 2.46, "ωB97M-V": 2.6, "spread": "0.18 eV (7%)"}, "reaction_energy_with_the_by_product_in_the_gas_eV": {"r²SCAN+rVV10": 1.37, "rev-vdW-DF2": 1.26, "HSE06-D3(BJ)": 1.34, "ωB97M-V": 1.42}, "vibrations": "calculated", "log10_rate_per_molecule_per_second": {"r²SCAN+rVV10": [-21.0, -15.6, -12.1], "rev-vdW-DF2": [-20.6, -15.3, -11.9], "optB88-vdW": [-21.3, -15.8, -12.3], "HSE06-D3(BJ)": [-21.0, -15.6, -12.2], "ωB97M-V": [-22.4, -16.7, -13.0], "spread": [1.8, 1.4, 1.1]}, "notes_on_the_results": {"doubts": ["The layer is crowded, in that its weakest molecule gains 0.3 eV less than a lone one in r²SCAN+rVV10. Any one molecule's loss can relieve that, so a fast loss may only thin the layer."]}}, "notes_on_the_results": {"doubts": ["By r²SCAN+rVV10 this form wouldn't be taken up in 100 s at 100 Pa and then stay for a second, between 100 and 300 °C, so the layer may not form."]}}}, "precursor_on_a_full_layer": {"W(110)": {"note": "These take the layer as given, though r²SCAN+rVV10 doesn't show it to stay at 250 or 400 or 550 °C.", "cell": "1.48 nm², with 117 atoms in the slab and its layer, 2×2 k-points and a cutoff of 510 eV", "doubts": ["Some of these results are doubtful; see the notes after them."], "not_searched": ["No further reaction was searched, since in the learned potential the precursor reacts freely with the face itself."], "whole_molecule": {"held_by": "bonding of its Cl to the face's W and bonding of its Mo to an inhibitor's Cl", "shortest_distances_Å": {"its Mo to an inhibitor's Cl": 2.63, "its Cl to the face's W": 2.45}, "height_of_its_Mo_above_the_undisturbed_layer's_highest_heavy_atom_Å": 0.0, "bader_charge_of_the_bound_molecule_e": -1.25, "binding_energy_eV": {"r²SCAN+rVV10": -2.79, "rev-vdW-DF2": -2.16, "optB88-vdW": -2.35, "spread": "0.63 eV (23%)"}, "vibrations": "estimated", "desorption": {"log10_prefactor_per_second_at_400_C": 18.7, "log10_rate_constant_per_second": {"r²SCAN+rVV10": [-7.4, -1.6, 2.1], "rev-vdW-DF2": [-1.4, 3.1, 5.9], "optB88-vdW": [-3.2, 1.7, 4.8], "spread": [6.0, 4.7, 3.8]}}}, "fastest_reaction_by_r²SCAN+rVV10_at_400_C": {"equation": "MoCl₅ → MoCl₄* + Cl*", "doubts": ["Some of these results are doubtful; see the notes after them."], "sort": "scission of its Mo–Cl bond", "lengths_at_its_top_Å": {"Mo–Cl, parting": 2.72}, "barrier_eV": "Its top lies below the bound state that is given.", "top_eV": {"r²SCAN+rVV10": -3.47, "rev-vdW-DF2": -3.16, "optB88-vdW": -3.07, "spread": "0.40 eV (12%)"}, "reaction_energy_eV": {"r²SCAN+rVV10": -4.16, "rev-vdW-DF2": -3.78, "optB88-vdW": -3.6, "spread": "0.56 eV (13%)"}, "vibrations": "from the clean face and estimated", "notes_on_the_results": {"doubts": ["Its saddle wasn't followed down to the reactants and the products.", "The search moved inhibitors by up to 4.1 Å across the face, and the energies include that. No barrier to those moves was calculated, so the layer may block more than this shows."]}}, "log10_rate_of_the_fastest_reaction_per_site_per_second": {"r²SCAN+rVV10": [4.1, 4.1, 4.0], "rev-vdW-DF2": [4.1, 4.1, 4.0], "optB88-vdW": [4.1, 4.1, 4.0], "spread": [0.0, 0.0, 0.0]}, "other_reactions": [{"equation": "MoCl₅ → its products* (Mo–Cl parted)", "doubts": ["Some of these results are doubtful; see the notes after them."], "r²SCAN+rVV10": {"reaction_energy_eV": -2.27}, "notes_on_the_results": {"doubts": ["No barrier was found.", "At 400 °C its product mostly falls back.", "That nothing hinders its way from the gas is the learned potential's finding alone."]}}], "notes_on_the_results": {"doubts": ["The search moved inhibitors by up to 1.8 Å across the face, and the energies include that. No barrier to those moves was calculated, so the layer may block more than this shows."]}}, "SiO₂": {"note": "These take the layer as given, though r²SCAN+rVV10 doesn't show it to stay at 250 or 400 or 550 °C.", "cell": "1.45 nm², with 137 atoms in the slab and its layer, 1×1 k-points and a cutoff of 540 eV", "not_searched": ["The clean face's reaction MoCl₅ → MoCl₄* + Cl* wasn't searched here."], "whole_molecule": {"held_by": "no bond or hydrogen bond, going by distances", "shortest_distances_Å": {"its Cl to an inhibitor's Cl": 3.4}, "bader_charge_of_the_bound_molecule_e": -0.02, "binding_energy_eV": {"r²SCAN+rVV10": -0.52, "rev-vdW-DF2": -0.46, "optB88-vdW": -0.69, "HSE06-D3(BJ)": -0.65, "spread": "0.23 eV (44%)"}, "vibrations": "estimated", "desorption": {"log10_rate_constant_per_second": {"r²SCAN+rVV10": [12.9, "at once", "at once"], "rev-vdW-DF2": ["at once", "at once", "at once"], "optB88-vdW": [11.3, 12.5, 13.2], "HSE06-D3(BJ)": [11.6, 12.7, "at once"]}}}, "fastest_reaction_by_r²SCAN+rVV10_at_400_C": {"equation": "O–H* + MoCl₅ → O–MoCl₄* + HCl", "sort": "exchange of its Cl with the face's O–H", "lengths_at_its_top_Å": {"O–H, parting": 1.1, "H–Cl, forming": 1.69, "Mo–O, forming": 1.98}, "barrier_eV": {"r²SCAN+rVV10": 1.25, "rev-vdW-DF2": 1.35, "optB88-vdW": 1.29, "HSE06-D3(BJ)": 1.31, "spread": "0.10 eV (8%)"}, "top_eV": {"r²SCAN+rVV10": 0.74, "rev-vdW-DF2": 0.89, "optB88-vdW": 0.61, "HSE06-D3(BJ)": 0.66, "spread": "0.28 eV (38%)"}, "reaction_energy_with_the_by_product_in_the_gas_eV": {"r²SCAN+rVV10": 0.18, "rev-vdW-DF2": 0.28, "optB88-vdW": 0.03, "HSE06-D3(BJ)": 0.05, "spread": "0.25 eV (139%)"}, "desorption_barrier_of_the_by_product_eV": "The products lie under 0.1 eV higher apart than where the path ended, which may be a strained state.", "vibrations": "calculated and from the clean face and estimated", "log10_prefactor_per_second_at_400_C": 10.8}, "log10_rate_of_the_fastest_reaction_per_site_per_second": {"r²SCAN+rVV10": [-9.2, -7.6, -6.5], "rev-vdW-DF2": [-10.7, -8.8, -7.5], "optB88-vdW": [-7.9, -6.6, -5.7], "HSE06-D3(BJ)": [-8.4, -7.0, -6.1], "spread": [2.8, 2.2, 1.8]}, "other_reactions": [{"equation": "O–[C₂H₆ClSi]* + MoCl₅ → O–MoCl₄* + [C₂H₆ClSi]Cl, where the inhibitor's group is in square brackets", "doubts": ["Some of these results are doubtful; see the notes after them."], "r²SCAN+rVV10": {"reaction_energy_with_the_by_product_in_the_gas_eV": 0.22}, "notes_on_the_results": {"doubts": ["Its saddle wasn't followed down to the reactants and the products."]}}]}}, "precursor_on_a_layer_with_one_molecule_missing": {"W(110)": {"note": "These take the layer as given, though r²SCAN+rVV10 doesn't show it to stay at 250 or 400 or 550 °C.", "cell": "1.48 nm², with 106 atoms in the slab and its layer, 2×2 k-points and a cutoff of 510 eV", "doubts": ["Some of these results are doubtful; see the notes after them."], "not_searched": ["No further reaction was searched, since in the learned potential the precursor reacts freely with the face itself."], "whole_molecule": {"held_by": "bonding of its Mo to the face's W and bonding of its Cl to the face's W", "shortest_distances_Å": {"its Cl to the face's W": 2.44, "its Mo to the face's W": 2.62}, "height_of_its_Mo_above_the_undisturbed_layer's_highest_heavy_atom_Å": -1.4, "bader_charge_of_the_bound_molecule_e": -1.72, "binding_energy_eV": {"r²SCAN+rVV10": -6.65, "rev-vdW-DF2": -6.11, "optB88-vdW": -6.06, "spread": "0.59 eV (9%)"}, "vibrations": "estimated", "desorption": {"log10_prefactor_per_second_at_400_C": 18.7, "log10_rate_constant_per_second": {"r²SCAN+rVV10": [-44.6, -30.5, -21.5], "rev-vdW-DF2": [-39.4, -26.5, -18.2], "optB88-vdW": [-38.9, -26.1, -17.9], "spread": [5.7, 4.4, 3.6]}}}, "fastest_reaction_by_r²SCAN+rVV10_at_400_C": {"equation": "MoCl₅ → its products* (Mo–Cl parted)", "doubts": ["Some of these results are doubtful; see the notes after them."], "sort": "the reaction of a pose as DFT relaxed it", "reaction_energy_eV": {"r²SCAN+rVV10": -6.54, "rev-vdW-DF2": -5.96, "optB88-vdW": -5.83, "spread": "0.71 eV (11%)"}, "vibrations": "estimated", "notes_on_the_results": {"doubts": ["No barrier was found on the path to its product. By r²SCAN+rVV10 at 400 °C its product mostly falls back, so its rate rests on the assumed further step, and would be higher if that is quicker.", "That nothing hinders its way from the gas is the learned potential's finding alone.", "The search moved inhibitors by up to 2.6 Å across the face, and the energies include that. No barrier to those moves was calculated, so the layer may block more than this shows."]}}, "log10_rate_of_the_fastest_reaction_per_site_per_second": {"r²SCAN+rVV10": [-0.6, -0.2, 0.0], "rev-vdW-DF2": [-1.0, -0.6, -0.3], "optB88-vdW": [-1.7, -1.1, -0.7], "spread": [1.1, 0.9, 0.7]}, "notes_on_the_results": {"doubts": ["The search moved inhibitors by up to 3.2 Å across the face, and the energies include that. No barrier to those moves was calculated, so the layer may block more than this shows."]}}, "SiO₂": {"note": "These take the layer as given, though r²SCAN+rVV10 doesn't show it to stay at 250 or 400 or 550 °C.", "cell": "1.45 nm², with 128 atoms in the slab and its layer, 1×1 k-points and a cutoff of 540 eV", "not_searched": ["The clean face's reaction MoCl₅ → MoCl₄* + Cl* wasn't searched here."], "whole_molecule": {"held_by": "no bond or hydrogen bond, going by distances", "shortest_distances_Å": {"its Cl to the face's Si": 3.5}, "height_of_its_Mo_above_the_undisturbed_layer's_highest_heavy_atom_Å": 0.2, "bader_charge_of_the_bound_molecule_e": 0.0, "binding_energy_eV": {"r²SCAN+rVV10": -0.67, "rev-vdW-DF2": -0.58, "optB88-vdW": -0.86, "HSE06-D3(BJ)": -0.85, "spread": "0.28 eV (42%)"}, "vibrations": "estimated", "desorption": {"log10_prefactor_per_second_at_400_C": 16.5, "log10_rate_constant_per_second": {"r²SCAN+rVV10": [11.5, 12.6, "at once"], "rev-vdW-DF2": [12.3, "at once", "at once"], "optB88-vdW": [9.6, 11.2, 12.2], "HSE06-D3(BJ)": [9.7, 11.3, 12.2], "spread": [2.7, null, null]}}}, "fastest_reaction_by_r²SCAN+rVV10_at_400_C": {"equation": "O–H* + MoCl₅ → O–MoCl₄* + HCl", "sort": "exchange of its Cl with the face's O–H", "lengths_at_its_top_Å": {"O–H, parting": 1.32, "H–Cl, forming": 1.47, "Mo–O, forming": 1.98}, "barrier_eV": {"r²SCAN+rVV10": 0.92, "rev-vdW-DF2": 0.95, "optB88-vdW": 0.93, "HSE06-D3(BJ)": 1.01, "spread": "0.09 eV (10%)"}, "reaction_energy_with_the_by_product_in_the_gas_eV": {"r²SCAN+rVV10": -0.07, "rev-vdW-DF2": 0.02, "optB88-vdW": -0.22, "HSE06-D3(BJ)": -0.31, "spread": "0.33 eV"}, "desorption_barrier_of_the_by_product_eV": {"r²SCAN+rVV10": 0.3, "rev-vdW-DF2": 0.26, "optB88-vdW": 0.33, "HSE06-D3(BJ)": 0.21, "spread": "0.12 eV (40%)"}, "vibrations": "calculated and from the clean face and estimated", "log10_prefactor_per_second_at_400_C": 11.6}, "log10_rate_of_the_fastest_reaction_per_site_per_second": {"r²SCAN+rVV10": [-3.2, -2.8, -2.4], "rev-vdW-DF2": [-4.4, -3.7, -3.2], "optB88-vdW": [-1.6, -1.4], "HSE06-D3(BJ)": [-2.3, -2.1]}}}, "comparison": {"about": "These are calculated steps on ideal slabs, and no forecast of whether or where a film grows, even where the methods agree. A rule that we built on such steps called 22 of 50 published cases of selective deposition rightly (44%), where always saying “no selectivity” gets 25. What follows comes from the same states as the rates above. The precursor's uptake is how often an empty site gains it for at least a second. Where the bound molecule stays that long, every collision is assumed to count, less any that a calculated saddle before that state turns back. Otherwise it's the collisions times the chance of its likeliest reaction that leaves its central atom there. It has a range where a product can fall back or carry that atom off, or where the whole molecule, if it ignored its neighbours, would fill most sites but leaves within a second, as the further step that uses that state up takes a second or no time. Where r²SCAN+rVV10 has a by-product leave within that second, its calculated exit is the further step, and gives no range. By our own criterion the inhibitor stays where a lone molecule takes the layer's form within 100 s at 100 Pa, and then can't return to the gas within a second. A form that loses an H to a metal, or an acidic one to a bare metallic nitride's N or a metal's adsorbed O (whose hop to the metal is assumed), stays instead unless it's over 0.2 eV uphill in free energy, with that H adsorbed or gone as H₂ at 0.1 Pa, and always where we lack the H's energy. The layer is then taken to be complete, unless heat removes one of its molecules, or takes one over the top of a scission on a metal (other than a β hydrogen's), within a second, which may only thin it, and the precursor then has no rate. Nor has it where a form that wouldn't last crosses such a top, or loses one of two fragments other than H, sooner than it returns to the gas. Otherwise, where no form stays the surface is taken to be clean, though a few molecules may still break there, and where only another form does, whose layer wasn't calculated, the precursor has no rate. A layer is full by our own cut-off on what a further molecule gains, and a missing molecule's site is as it was before the inhibitor came. Further bonds, cross-links and reactions of a molecule's leftover ligands are left out, and only a few sorts of loss were searched. A form that has given off a by-product is assumed not to return, though on a hydroxylated oxide it might, by taking a neighbouring OH's proton.", "the_inhibitor's_fate": {"W(110)": {"note": "These leave out a possible way of decomposing, which wasn't searched.", "r²SCAN+rVV10": ["thins or decomposes", "thins or decomposes", "thins or decomposes"], "rev-vdW-DF2": ["thins or decomposes", "thins or decomposes", "thins or decomposes"], "optB88-vdW": ["thins or decomposes", "thins or decomposes", "thins or decomposes"]}, "SiO₂": {"r²SCAN+rVV10": ["reacts too slowly to stay", "reacts too slowly to stay", "is thinned by heat"], "rev-vdW-DF2": ["reacts too slowly to stay", "reacts too slowly to stay", "reacts too slowly to stay"], "optB88-vdW": ["reacts too slowly to stay", "stays", "is thinned by heat"], "HSE06-D3(BJ)": ["reacts too slowly to stay", "reacts too slowly to stay", "is thinned by heat"], "ωB97M-V": ["reacts too slowly to stay", "reacts too slowly to stay", "is thinned by heat"]}}, "log10_of_the_precursor's_uptake_on_W(110)_over_that_on_SiO₂": {"without the inhibitor": {"r²SCAN+rVV10": [1.0, 1.8, 2.2], "rev-vdW-DF2": [2.0, 2.5, 2.8], "optB88-vdW": [0.0, 0.4, 1.0], "spread": [2.0, 2.1, 1.8]}}, "at_400_C": {"the inhibitor": "By r²SCAN+rVV10, on W(110) the inhibitor thins or decomposes, and on SiO₂ it reacts too slowly to stay. On W(110) heat breaks up a better-held molecule of the layer in very roughly 10^-10 s (C₂H₆Si* → CH₃* + CH₃Si*, -0.1 eV), though its fragments may rejoin. What that leaves can differ from the calculated gap. On SiO₂ the inhibitor would react in about 10^2.1 s, so a longer dose or a slightly lower barrier would leave some of it. By optB88-vdW, on SiO₂ it stays.", "without the inhibitor": "By r²SCAN+rVV10, on W(110) the precursor binds by 6.8 eV and stays, and is assumed to be taken up at every collision, which is an upper limit, as any barrier on its way in is left out. On SiO₂ the precursor is taken up by reacting (O–H* + MoCl₅ → O–MoCl₄* + HCl), at about 10^2 s⁻¹. On SiO₂ that reaction may have an easier way than the one that is given, so the rate may be too low. Its calculated uptake is at least tenfold faster on W(110) by r²SCAN+rVV10 and rev-vdW-DF2, but within tenfold on the two by optB88-vdW. It's over 1 s⁻¹ on both by all 3 methods."}}, "run_times": {"about": "Measured hours of all the calculations that this pair draws on, most of which other records share. A card is a GPU.", "programs": ["dft", "dft", "PET-MAD-S 1.6.0", "simple-dftd3 1.7"], "r²SCAN+rVV10": {"core_hours": 1035.4}, "rev-vdW-DF2": {"core_hours": 141.73}, "optB88-vdW": {"core_hours": 120.88}, "HSE06-D3(BJ)": {"core_hours": 92.16, "card_hours": 0.06}, "ωB97M-V": {"core_hours": 89.14, "card_hours": 0.02}, "searches, and other runs": {"core_hours": 320.74, "card_hours": 0.19}}}